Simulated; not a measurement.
{"material": "AlN with Be on 18.8% of the cation sites and compensating vacancies on 6.25% of the N sites, stress-free", "wanted": "its permittivity, stiffness and piezoelectric constants", "series": ["AlN with 9 X on cation sites and 3 anion vacancies, in a cell of 48 formula units, stress-free: the element X changes", "AlN with 3n Be on cation sites and n anion vacancies, in a cell of 48 formula units, stress-free: the number n changes", "Wurtzites with 9 Be on cation sites and 3 anion vacancies, in a cell of 48 formula units, stress-free: the host changes"], "method": "Plane-wave PAW DFT in our DFT code, at 0 K, in a neutral periodic cell of 48 formula units, Al39Be9N45, with a smooth cutoff centred at 570 eV (510 in HSE06). Structures were searched with the learned potential PET-MAD, and relaxed on the forces of r²SCAN+rVV10. The cations are in one fixed quasi-random arrangement. Vacancies and guest anions are on the lowest sites that a search of the stress-free phase found. The cell's a and c are relaxed, and it keeps its hexagonal shape. Values in r²SCAN, PBEsol, LDA and HSE06 are each relaxed again in that functional, on its own lattice. Gaps are between the last filled and the first empty level on four k-points that include Γ, after a search for lower electronic states. Optical permittivities and Born charges are by perturbation theory, on k-points that our DFT code refines. The ions' harmonic response, the stiffness and the Berry phases are by finite differences on the k-point (¼, ¼, ¼), and in HSE06 on those four points.", "definitions": "Permittivities are relative and at fixed strain, stiffnesses are at fixed field, and piezoelectric constants are the proper ones. All are those of one domain, with no part from moving walls, hopping defects or a change of phase. Axis 3 is c, from a cation to the anion that it bonds along c, and the tensors are averaged about it. d33f = e33/C33 and e31f = e31 − e33·C13/C33 are a clamped film's, kt² = e33²/(e33² + ε₀·ε33·C33), and the sound speed is the longitudinal one at open circuit. The effective polar frequency is that at which one vibration with all the Born charges' strength would give the ions' part of the permittivity. The shifts are means along axis 3, for a field or a strain along it, and linearity is tested only there. Coordinations are Hoppe's effective ones.", "known_errors": ["Mean errors of r²SCAN+rVV10 against measurements at room temperature, with marks that were set beforehand: undoped wurtzites' stiffness, 5% on 15 values (mark 10%); undoped wurtzites' piezoelectric constants, 17% on 6 values (mark 20%); undoped wurtzites' static permittivity, 8% on 5 values (mark 15%); AlScN's stiffness, 5% on 14 values (mark 10%) and 8% on 6 changes with doping (mark 50%); AlScN's piezoelectric constants e, 10% on 11 values (mark 20%) and 22% on 2 changes with doping (mark 50%); AlScN's piezoelectric constants d, 13% on 7 values (mark 30%); d33 in wurtzite alloys other than AlScN, 57% on 4 values (mark 30%), which misses; their gain in d33, 37% on 6 changes with doping (mark 50%); AlN alloys' coupling, 36% on 7 values (mark 30%) and 65% on 2 changes with doping (mark 50%), which misses; AlN alloys' sound speed, 6% on 5 values (mark 7%) and 20% on 3 changes with doping (mark 50%); AlN alloys' static permittivity, 19% on 8 values (mark 20%); wurtzites' optical permittivity, 12% on 11 values (mark 10%) and 37% on 5 changes with doping (mark 50%), which misses.", "For AlN and its alloys alone, the sizes were off by these amounts: static permittivity −35 to +15% (9 values); constants e −13 to +24% (14 values); constants d −22 to +28% (9 values); coupling −4 to +94% (7 values); stiffness −16 to +14% (19 values); optical permittivity −6 to −3% (3 values).", "Most alloys' measured values are films' or resonators', and laboratories differ by up to about half, so that error may not all be the method's. Strained films, GaN's piezoelectric constants and hosts other than AlN, GaN and ZnO weren't checked against measurements.", "Against denser k-meshes, in three alloys, the semilocal permittivities, stiffnesses and e33 moved by 0.2% at most, and the shears' e by under 2%.", "In 8 polar cells VASP, along our DFT code's patterns of shifts, differed on average by 12.6% in the ions' part of ε33, 1.2% in e33 and 0.3% in C33.", "In 12 nitride alloys, the standard deviation between two or three quasi-random arrangements was 0 to 8% in e33, 1 to 12% in d33f and 0 to 5% in ε33."], "phases": {"wurtzite": {"static_permittivity_33": {"r²SCAN+rVV10": 9.11, "r²SCAN": 9.1, "PBEsol": 9.74, "LDA": 9.49, "HSE06": 8.98}, "static_permittivity_11": {"r²SCAN+rVV10": 7.71, "r²SCAN": 7.73, "PBEsol": 8.2, "LDA": 8.0, "HSE06": 7.64}, "optical_permittivity_33": {"r²SCAN+rVV10": 4.37, "r²SCAN": 4.34, "PBEsol": 4.77, "LDA": 4.68, "HSE06": 4.23}, "optical_permittivity_11": {"r²SCAN+rVV10": 4.17, "r²SCAN": 4.15, "PBEsol": 4.53, "LDA": 4.45, "HSE06": 4.06}, "e33_C_per_m2": {"r²SCAN+rVV10": 1.39, "r²SCAN": 1.34, "PBEsol": 1.47, "LDA": 1.52, "HSE06": 1.39}, "e31_C_per_m2": {"r²SCAN+rVV10": -0.5, "r²SCAN": -0.48, "PBEsol": -0.54, "LDA": -0.56, "HSE06": -0.5}, "e15_C_per_m2": {"r²SCAN+rVV10": -0.24, "r²SCAN": -0.23, "PBEsol": -0.27, "LDA": -0.29, "HSE06": -0.24}, "d33_pm_per_V": {"r²SCAN+rVV10": 5.7, "r²SCAN": 5.5, "PBEsol": 6.8, "LDA": 6.8, "HSE06": 5.8}, "d31_pm_per_V": {"r²SCAN+rVV10": -2.3, "r²SCAN": -2.2, "PBEsol": -2.8, "LDA": -2.8, "HSE06": -2.3}, "d15_pm_per_V": {"r²SCAN+rVV10": -2.3, "r²SCAN": -2.1, "PBEsol": -2.9, "LDA": -2.9, "HSE06": -2.3}, "d33f_pm_per_V": {"r²SCAN+rVV10": 4.27, "r²SCAN": 4.12, "PBEsol": 4.91, "LDA": 4.87, "HSE06": 4.29}, "e31f_C_per_m2": {"r²SCAN+rVV10": -0.94, "r²SCAN": -0.89, "PBEsol": -1.04, "LDA": -1.08, "HSE06": -0.94}, "thickness_coupling_kt2_percent": {"r²SCAN+rVV10": 6.8, "r²SCAN": 6.4, "PBEsol": 7.7, "LDA": 8.1, "HSE06": 7.0}, "C33_GPa": {"r²SCAN+rVV10": 324, "r²SCAN": 325, "PBEsol": 299, "LDA": 312, "HSE06": 323}, "C11_GPa": {"r²SCAN+rVV10": 345, "r²SCAN": 344, "PBEsol": 321, "LDA": 336, "HSE06": 344}, "C12_GPa": {"r²SCAN+rVV10": 127, "r²SCAN": 124, "PBEsol": 122, "LDA": 130, "HSE06": 126}, "C13_GPa": {"r²SCAN+rVV10": 103, "r²SCAN": 101, "PBEsol": 101, "LDA": 107, "HSE06": 104}, "C44_GPa": {"r²SCAN+rVV10": 105, "r²SCAN": 106, "PBEsol": 96, "LDA": 99, "HSE06": 106}, "sound_speed_along_c_km_per_s": {"r²SCAN+rVV10": 10.75, "r²SCAN": 10.74, "PBEsol": 10.4, "LDA": 10.53, "HSE06": 10.73}, "gap_eV": {"r²SCAN+rVV10": 2.47, "r²SCAN": 2.59, "PBEsol": 2.11, "LDA": 2.13, "HSE06": 3.44}, "lattice_constants_A": {"r²SCAN+rVV10": [3.086, 4.907], "r²SCAN": [3.09, 4.914], "PBEsol": [3.094, 4.915], "LDA": [3.069, 4.875], "HSE06": [3.087, 4.902]}, "what_explains_them_in_r²SCAN+rVV10": {"c_over_a": 1.59, "mean_u": 0.387, "least_and_most_buckling_of_a_column_A": [0.03, 0.77], "volume_per_cation_site_A3": 20.23, "density_g_per_cm3": 3.016, "by_element": {"Al": {"coordination": 3.9, "bond_A": 1.878, "bader_charge_e": 2.49, "born_charge_11_33_e": [2.48, 2.63], "shift_against_N_pm_per_MV_per_cm": 0.22, "shift_against_N_pm_per_percent_of_strain": 0.93}, "Be": {"coordination": 3.1, "bond_A": 1.709, "bader_charge_e": 1.72, "born_charge_11_33_e": [1.57, 1.72], "shift_against_N_pm_per_MV_per_cm": 0.18, "shift_against_N_pm_per_percent_of_strain": 0.5}, "N": {"coordination": 3.8, "bond_A": 1.841, "bader_charge_e": -2.51, "born_charge_11_33_e": [-2.47, -2.62]}}, "largest_shear_stress_that_the_held_shape_leaves_GPa": 0.9, "vacancies'_and_guest_anions'_sites": [{"what": "anion vacancy", "bonded_sites": ["Al", "Be", "Be", "Be"], "nearest_dopant_A": 1.9, "nearest_vacancy_A": 5.3}, {"what": "anion vacancy", "bonded_sites": ["Al", "Al", "Be", "Be"], "nearest_dopant_A": 1.9, "nearest_vacancy_A": 5.3}, {"what": "anion vacancy", "bonded_sites": ["Al", "Al", "Be", "Be"], "nearest_dopant_A": 1.9, "nearest_vacancy_A": 5.3}], "effective_polar_frequency_11_33_per_cm": [671, 618], "ions'_part_of_the_permittivity_33": {"linear": 4.74, "between fields of ±1 MV/cm": 4.74}, "with_the_ions_clamped": {"e33_C_per_m2": -0.34, "C33_GPa": 431}, "ions'_part_of_e33_C_per_m2": {"linear": 1.72, "between strains of ±0.5%": 1.72}}}}, "changes": {"from": "AlN, stress-free", "the wurtzite phase's static permittivity along c": {"r²SCAN+rVV10": -0.04, "r²SCAN": -0.07, "PBEsol": -0.05, "LDA": -0.04, "HSE06": -0.17, "methods_agree_on_the_sign": "too close to tell"}, "the wurtzite phase's e33, in C/m²": {"r²SCAN+rVV10": -0.12, "r²SCAN": -0.12, "PBEsol": -0.12, "LDA": -0.12, "HSE06": -0.14, "methods_agree_on_the_sign": "yes"}, "the wurtzite phase's d33 with its plane clamped, in pm/V": {"r²SCAN+rVV10": 0.35, "r²SCAN": 0.31, "PBEsol": 0.43, "LDA": 0.44, "HSE06": 0.27, "methods_agree_on_the_sign": "yes"}, "the wurtzite phase's thickness coupling kt², in %": {"r²SCAN+rVV10": 0.0, "r²SCAN": 0.0, "PBEsol": 0.1, "LDA": 0.2, "HSE06": -0.1, "methods_agree_on_the_sign": "too close to tell"}, "the wurtzite phase's C33, in GPa": {"r²SCAN+rVV10": -60, "r²SCAN": -59, "PBEsol": -55, "LDA": -59, "HSE06": -58, "methods_agree_on_the_sign": "yes"}}, "r²SCAN+rVV10_structure_of_the_wurtzite_phase": {"cell_A": [[9.257, 0.0, 0.0], [0.0, 10.689, 0.0], [0.0, 0.0, 9.814]], "fractional_positions": {"Al": "0.0011 0.9989 0.0013; 0.1684 0.2473 0.0034; 0.0026 0.1661 0.2523; 0.1664 0.4203 0.2505; 0.0076 0.9977 0.5013; 0.1732 0.2502 0.4983; 0.9992 0.1615 0.7513; 0.1383 0.4028 0.7601; 0.9929 0.5032 0.0090; 0.1698 0.7522 0.0061; 0.9985 0.6663 0.2548; 0.1724 0.9112 0.2536; 0.0058 0.5027 0.4960; 0.1752 0.7486 0.5031; 0.0036 0.6703 0.7543; 0.1708 0.9176 0.7530; 0.4990 0.2407 0.9988; 0.3340 0.1600 0.2524; 0.4688 0.4046 0.2611; 0.4970 0.2487 0.5046; 0.3354 0.1623 0.7540; 0.3324 0.4998 0.9943; 0.4980 0.7138 0.0294; 0.4987 0.9189 0.2539; 0.4913 0.7374 0.4870; 0.4918 0.9183 0.6640; 0.8338 0.2527 0.0058; 0.6702 0.1713 0.2498; 0.6740 0.0038 0.4923; 0.8349 0.2496 0.4983; 0.6671 0.1608 0.7557; 0.8361 0.4125 0.7414; 0.6621 0.4980 0.9252; 0.8279 0.7527 0.0083; 0.8350 0.9168 0.2491; 0.6641 0.4994 0.4988; 0.8347 0.7505 0.5007; 0.6562 0.6754 0.7437; 0.8282 0.9167 0.7562", "Be": "0.2942 0.0172 0.0179; 0.3195 0.0063 0.4995; 0.5294 0.3881 0.7599; 0.3267 0.6660 0.2595; 0.3303 0.5050 0.4549; 0.3350 0.7113 0.7677; 0.7061 0.0203 0.0221; 0.8735 0.3976 0.2719; 0.6688 0.7067 0.2736", "N": "0.0034 0.9995 0.1930; 0.1700 0.2516 0.1941; 0.0033 0.1670 0.4441; 0.1767 0.4197 0.4441; 0.9984 0.9963 0.6953; 0.1682 0.2491 0.6927; 0.9998 0.1682 0.9436; 0.1632 0.4178 0.9425; 0.9926 0.4956 0.1994; 0.1710 0.7440 0.1958; 0.0022 0.6693 0.4467; 0.1748 0.9173 0.4444; 0.0003 0.5020 0.6898; 0.1751 0.7477 0.6989; 0.9971 0.6690 0.9473; 0.1730 0.9203 0.9460; 0.3350 0.9977 0.1831; 0.5010 0.2515 0.1902; 0.3353 0.1619 0.4424; 0.4929 0.4200 0.4440; 0.3266 0.0042 0.6826; 0.5016 0.2508 0.6966; 0.3308 0.1578 0.9459; 0.4935 0.4093 0.9288; 0.3349 0.5059 0.1860; 0.5052 0.7472 0.2082; 0.3285 0.6555 0.4353; 0.4988 0.9165 0.4555; 0.4874 0.7474 0.6860; 0.3360 0.6683 0.9347; 0.6679 0.0031 0.1902; 0.8374 0.2591 0.1976; 0.6666 0.1705 0.4407; 0.8348 0.4174 0.4407; 0.6660 0.9992 0.6868; 0.8338 0.2466 0.6913; 0.6708 0.1601 0.9484; 0.8340 0.4165 0.9365; 0.8250 0.7468 0.1991; 0.6684 0.6649 0.4397; 0.8378 0.9174 0.4408; 0.6585 0.4956 0.7071; 0.8309 0.7494 0.6945; 0.6623 0.6685 0.9402; 0.8253 0.9208 0.9492"}}, "run_times": ["one phase's search with PET-MAD, and its r²SCAN+rVV10 relaxations in our DFT code, 2 runs (93 atoms): 413 to 1,621 s each on 8 vCPUs (AMD EPYC).", "r²SCAN+rVV10 relaxations and responses to fields and strains, for 1 phase, in our DFT code (93 atoms): 492 s on 16 vCPUs (AMD EPYC).", "the phases relaxed again in r²SCAN, in our DFT code, with steps from PET-MAD (93 atoms): 31 s on 8 vCPUs (AMD EPYC).", "r²SCAN relaxations and responses to fields and strains, for 1 phase, in our DFT code (93 atoms): 760 s on 16 vCPUs (Intel Xeon).", "the phases relaxed again in PBEsol, in our DFT code, with steps from PET-MAD (93 atoms): 29 s on 8 vCPUs (AMD EPYC).", "PBEsol relaxations and responses to fields and strains, for 1 phase, in our DFT code (93 atoms): 279 s on 16 vCPUs (AMD EPYC).", "the phases relaxed again in LDA, in our DFT code, with steps from PET-MAD (93 atoms): 43 s on 8 vCPUs (AMD EPYC).", "LDA relaxations and responses to fields and strains, for 1 phase, in our DFT code (93 atoms): 220 s on 16 vCPUs (AMD EPYC).", "HSE06 relaxations and responses to fields and strains, for 1 phase, in our DFT code (93 atoms): 8,782 s on 16 vCPUs (Intel Xeon)."]}